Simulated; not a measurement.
{"material": "amorphous SiO₂/largely crystalline HfO₂ with an oxide layer of 75% Nb and 25% Be", "family": "dipole layers between amorphous silica and largely crystalline hafnia", "design": {"dopant": "Nb", "codopant": "Be", "share": 25}, "added_cations_1e14_per_cm2": {"Be": 1.81, "Nb": 5.44}, "method": "Learned potentials made this structure. NEP89 quenched the two films, and PET-MAD relaxed them, and then, with every mass set to 25 u, melted the middle of the stack at 5000 K, held it at 3200 K for 4.5 ps, cooled it to 1400 K in 9 ps and then to 100 K, and relaxed it. r²SCAN at 500 eV (PAW, Γ point, dipole correction) then relaxed it for up to 12 steps, towards 0.12 eV/Å. Atoms tagged 0 stayed where the potentials put them, and those tagged 2 moved as one body. The undoped stacks' and crystalline oxides' values were calculated beforehand in the DFT code, with the same PAW files. A threshold shift is the vacuum step of a blank, which is the same stack with a layer of HfO₂, less this stack's.", "check_against_measurements": "This method missed its check: for six elements, differences between mean shifts were 0.32 V off, where 0.25 was allowed and predicting no change gives 0.44. That supports a large change's direction, and not its size. The other quantities are unchecked. No measured shift was compared for Be. No measured shift was compared for Nb.", "limits": "There is no silicon channel, gate metal or fixed charge, and the layer was put at the interface by hand. The potentials have no explicit long-range electrostatics. PET-MAD's energies favour large dipoles more than r²SCAN's do, so it probably exaggerates differences between layers. The slab's free faces can set its gap. The melt's height is fixed by an assumed volume for each oxide, which the added thickness mostly repeats.", "note": "This is one small glass. Its step scatters from glass to glass by 0.6 to 1.2 V, depending on the layer, so only the mean of many is a prediction. A state's shares are as the DFT code divides it among the atoms, and another division would give other shares.", "zero_of_the_shifts": "The blank only adds HfO₂ to HfO₂, which should shift nothing, yet its vacuum step lies 0.26 ± 0.05 V from that of the stack with no layer, for an unknown cause. So the zero of these shifts is unsure by about that much, and those from the blank were mostly more negative than the measured ones. This layer's mean shift is negative from the blank and positive from the stack with no layer, so the calculation doesn't show which way it moves a threshold.", "threshold_shift_of_all_cells_V": {"mean": -0.161, "standard_error": 0.064, "cells": 128, "mean_from_the_stack_with_no_layer": 0.104}, "r2SCAN": {"vacuum_step_hafnia_less_silica_eV": -1.323, "slab_gap_eV": 3.369, "highest_filled_state_shares": {"O": 0.95, "Si": 0.0, "Hf": 0.04, "Be": 0.0, "Nb": 0.0}, "lowest_empty_state_shares": {"O": 0.33, "Si": 0.01, "Hf": 0.03, "Be": 0.0, "Nb": 0.63}, "threshold_shift_V": 0.407, "largest_force_left_eV_per_angstrom": 0.088, "dopants": {"Be": {"effective_coordination_number": 2.62, "oxygen_bond_angstrom": 1.549, "share_of_its_oxygens_on_Si": 0.4, "share_of_its_oxygens_on_Hf": 0.6}, "Nb": {"effective_coordination_number": 4.63, "oxygen_bond_angstrom": 1.919, "share_of_its_oxygens_on_Si": 0.17, "share_of_its_oxygens_on_Hf": 0.67}}, "Si_O_Si_bridges": 44, "oxygens_on_one_Si": 8, "O_O_bonds": 0}, "structure_from_the_learned_potentials": {"cell_angstrom": [10.5, 10.5, 30.0], "elements": "O O O O O O O O O O Si O O Si O Si O Si Si Si O O Si O Si Si O O O O O O O O O Si Si Si Si O O O O Si Si Si Si O O O O O O Si O Si Si Si O Si Si O O O Si O O O O O O O O O Hf O O Hf O O O O Hf Hf O Hf Hf O O O O O O O Hf Hf Hf O O O Hf O O O O Hf O O O O O Hf Hf O O O O Hf O O O Hf Hf O O Hf Hf O O O Hf O Hf O O Hf Hf O Hf O Hf O O O Be O O Nb O Nb O O Be Nb O O O O Nb Nb O Nb O O O O O O O", "tags": "1111110101100110011011001100011111101000000011001010110101000101010000002122121222221111211211111221122111122212122222112121221122222111112122111111111111111111111111111", "positions_angstrom": [[1.944, 5.049, 11.593], [6.702, 6.346, 12.666], [8.955, 10.126, 10.924], [0.925, 0.564, 10.596], [9.834, 5.593, 11.37], [0.31, 4.737, 13.593], [4.453, 9.65, 7.077], [9.307, 2.601, 13.818], [8.537, 1.467, 6.628], [8.029, 7.202, 10.511], [3.455, 5.305, 12.065], [7.376, 3.233, 5.315], [0.946, 4.693, 7.317], [3.031, 2.501, 13.033], [6.252, 0.136, 10.93], [6.876, 3.673, 9.239], [5.668, 2.308, 6.84], [7.599, 10.305, 11.83], [1.332, 2.147, 10.64], [7.638, 4.477, 6.356], [7.573, 4.642, 10.309], [6.973, 2.128, 9.663], [7.037, 1.801, 6.1], [3.736, 7.984, 9.136], [0.178, 3.257, 14.308], [10.176, 10.259, 9.888], [4.227, 7.091, 6.729], [0.634, 2.072, 6.909], [2.06, 8.692, 7.21], [8.659, 5.897, 14.31], [4.0, 3.922, 12.921], [4.218, 5.702, 10.703], [7.806, 0.72, 13.11], [0.25, 3.095, 11.429], [9.802, 8.558, 15.893], [10.15, 5.696, 7.341], [7.036, 6.175, 14.253], [1.544, 3.213, 7.646], [5.978, 0.838, 9.487], [6.539, 0.26, 5.723], [0.088, 8.867, 9.043], [5.784, 6.479, 8.706], [7.687, 3.846, 7.854], [4.573, 2.698, 7.966], [6.934, 7.564, 11.654], [4.778, 6.985, 9.871], [0.469, 8.68, 7.461], [9.09, 5.178, 6.216], [5.546, 7.907, 10.921], [5.279, 3.87, 8.881], [7.389, 8.844, 12.479], [10.352, 9.984, 6.685], [2.738, 2.155, 11.48], [7.762, 2.075, 14.007], [9.738, 0.863, 8.815], [0.436, 4.623, 11.967], [5.798, 6.813, 7.098], [8.728, 5.787, 10.223], [4.536, 1.378, 8.922], [9.944, 0.983, 7.215], [3.575, 8.362, 7.547], [5.999, 5.075, 14.742], [6.461, 5.6, 6.269], [1.606, 2.649, 13.778], [6.073, 9.755, 6.94], [3.814, 1.44, 13.949], [9.519, 5.755, 8.834], [6.605, 8.215, 6.788], [3.15, 3.108, 7.305], [6.627, 10.364, 8.356], [1.504, 2.949, 9.234], [10.481, 7.232, 6.944], [4.654, 1.328, 22.867], [0.519, 5.739, 20.305], [1.151, 8.049, 24.257], [1.149, 9.303, 22.674], [3.403, 2.791, 19.897], [6.4, 5.464, 23.157], [0.517, 8.046, 18.647], [1.154, 6.577, 22.869], [6.4, 4.09, 24.627], [8.148, 9.305, 22.674], [9.901, 5.466, 23.157], [4.653, 2.797, 24.259], [3.694, 9.146, 14.007], [9.748, 1.36, 19.618], [7.311, 1.198, 17.47], [2.949, 5.001, 21.079], [8.151, 6.58, 22.867], [5.574, 1.182, 18.612], [10.115, 0.709, 17.655], [1.154, 4.052, 22.677], [9.591, 7.92, 21.083], [3.614, 0.237, 20.462], [1.396, 3.782, 20.346], [0.959, 7.667, 20.674], [1.05, 2.272, 17.273], [2.903, 1.65, 24.684], [2.901, 4.091, 24.635], [8.998, 6.45, 16.889], [8.033, 3.774, 20.451], [9.896, 1.651, 24.684], [2.903, 6.901, 24.685], [6.517, 5.197, 21.014], [8.534, 5.345, 19.295], [6.88, 6.502, 19.349], [0.854, 6.026, 16.247], [6.4, 9.341, 24.632], [8.152, 1.333, 22.858], [4.651, 6.58, 22.865], [4.322, 0.234, 16.612], [9.899, 0.215, 23.158], [4.704, 4.096, 20.578], [6.4, 6.899, 24.684], [9.901, 6.901, 24.683], [4.657, 9.304, 22.672], [4.648, 4.052, 22.676], [2.901, 0.215, 23.157], [1.48, 0.719, 15.808], [2.237, 10.357, 18.238], [1.15, 1.328, 22.874], [4.528, 8.958, 20.612], [4.653, 8.049, 24.257], [9.759, 0.047, 21.055], [2.901, 9.342, 24.626], [8.151, 2.799, 24.253], [0.737, 9.509, 17.177], [7.366, 9.827, 16.801], [8.151, 4.057, 22.671], [6.406, 1.648, 24.682], [8.15, 8.05, 24.258], [9.9, 4.093, 24.628], [6.403, 0.212, 23.156], [4.997, 5.398, 18.982], [7.488, 1.858, 15.613], [0.048, 5.943, 18.193], [8.106, 9.187, 20.567], [6.32, 2.66, 20.58], [1.151, 2.801, 24.261], [6.234, 6.967, 17.478], [2.902, 5.463, 23.162], [9.896, 9.342, 24.629], [9.899, 3.072, 20.807], [3.81, 6.677, 15.947], [6.345, 1.141, 20.074], [2.903, 7.977, 21.02], [7.941, 0.284, 19.265], [7.698, 8.02, 16.79], [3.002, 2.404, 17.388], [10.137, 6.786, 15.124], [4.29, 8.32, 18.659], [1.199, 1.868, 19.412], [5.649, 3.974, 13.777], [3.997, 6.693, 17.85], [3.557, 6.472, 13.148], [6.62, 2.965, 13.338], [0.715, 4.055, 18.395], [2.347, 6.233, 18.346], [2.876, 7.575, 14.556], [3.551, 1.113, 18.701], [6.974, 7.588, 15.076], [3.202, 0.108, 15.265], [6.306, 10.44, 21.067], [2.224, 8.826, 15.994], [1.054, 7.457, 13.965], [0.179, 3.35, 15.889], [8.115, 8.082, 18.778], [8.3, 2.629, 18.699], [6.368, 7.914, 20.667]]}, "structure_after_r2SCAN": {"cell_angstrom": [10.5, 10.5, 30.0], "elements": "O O O O O O O O O O Si O O Si O Si O Si Si Si O O Si O Si Si O O O O O O O O O Si Si Si Si O O O O Si Si Si Si O O O O O O Si O Si Si Si O Si Si O O O Si O O O O O O O O O Hf O O Hf O O O O Hf Hf O Hf Hf O O O O O O O Hf Hf Hf O O O Hf O O O O Hf O O O O O Hf Hf O O O O Hf O O O Hf Hf O O Hf Hf O O O Hf O Hf O O Hf Hf O Hf O Hf O O O Be O O Nb O Nb O O Be Nb O O O O Nb Nb O Nb O O O O O O O", "tags": "1111110101100110011011001100011111101000000011001010110101000101010000002122121222221111211211111221122111122212122222112121221122222111112122111111111111111111111111111", "positions_angstrom": [[1.917, 5.029, 11.6], [6.758, 6.328, 12.683], [8.946, 10.128, 10.922], [0.919, 0.558, 10.592], [9.822, 5.589, 11.377], [0.271, 4.706, 13.599], [4.453, 9.65, 7.077], [9.285, 2.565, 13.854], [8.537, 1.467, 6.628], [8.025, 7.203, 10.505], [3.424, 5.303, 12.075], [7.376, 3.233, 5.315], [0.946, 4.693, 7.317], [3.005, 2.494, 13.038], [6.247, 0.13, 10.927], [6.876, 3.673, 9.239], [5.668, 2.308, 6.84], [7.59, 10.3, 11.833], [1.316, 2.144, 10.638], [7.638, 4.477, 6.356], [7.571, 4.642, 10.308], [6.975, 2.127, 9.659], [7.037, 1.801, 6.1], [3.736, 7.984, 9.136], [0.154, 3.235, 14.326], [10.168, 10.255, 9.889], [4.227, 7.091, 6.729], [0.634, 2.072, 6.909], [2.06, 8.692, 7.21], [8.628, 5.785, 14.395], [3.97, 3.918, 12.928], [4.188, 5.7, 10.708], [7.782, 0.71, 13.117], [0.218, 3.08, 11.416], [9.755, 8.512, 15.954], [10.15, 5.696, 7.341], [7.022, 6.135, 14.283], [1.544, 3.213, 7.646], [5.978, 0.838, 9.487], [6.539, 0.26, 5.723], [0.088, 8.867, 9.043], [5.784, 6.479, 8.706], [7.687, 3.846, 7.854], [4.573, 2.698, 7.966], [6.941, 7.549, 11.665], [4.771, 6.975, 9.876], [0.469, 8.68, 7.461], [9.09, 5.178, 6.216], [5.542, 7.873, 10.944], [5.279, 3.87, 8.881], [7.39, 8.836, 12.48], [10.352, 9.984, 6.685], [2.716, 2.155, 11.483], [7.74, 2.045, 14.043], [9.738, 0.863, 8.815], [0.409, 4.602, 11.976], [5.798, 6.813, 7.098], [8.726, 5.788, 10.224], [4.536, 1.378, 8.922], [9.944, 0.983, 7.215], [3.575, 8.362, 7.547], [5.925, 5.079, 14.738], [6.461, 5.6, 6.269], [1.574, 2.627, 13.773], [6.073, 9.755, 6.94], [3.78, 1.434, 13.956], [9.519, 5.755, 8.834], [6.605, 8.215, 6.788], [3.15, 3.108, 7.305], [6.627, 10.364, 8.356], [1.504, 2.949, 9.234], [10.481, 7.232, 6.944], [4.606, 1.314, 22.924], [0.475, 5.728, 20.362], [1.104, 8.036, 24.314], [1.101, 9.289, 22.73], [3.335, 2.78, 19.963], [6.352, 5.451, 23.213], [0.472, 8.043, 18.7], [1.106, 6.564, 22.926], [6.352, 4.076, 24.684], [8.1, 9.291, 22.731], [9.853, 5.453, 23.214], [4.605, 2.784, 24.315], [3.647, 9.126, 14.042], [9.698, 1.351, 19.669], [7.277, 1.16, 17.513], [2.896, 4.996, 21.136], [8.103, 6.567, 22.923], [5.528, 1.153, 18.653], [10.068, 0.696, 17.695], [1.106, 4.038, 22.734], [9.554, 7.917, 21.141], [3.577, 0.225, 20.513], [1.339, 3.773, 20.399], [0.921, 7.654, 20.744], [1.014, 2.263, 17.31], [2.855, 1.636, 24.741], [2.853, 4.077, 24.692], [8.953, 6.424, 16.954], [7.975, 3.757, 20.499], [9.848, 1.638, 24.741], [2.855, 6.888, 24.741], [6.454, 5.179, 21.071], [8.465, 5.342, 19.37], [6.803, 6.489, 19.414], [0.804, 5.969, 16.309], [6.353, 9.328, 24.689], [8.104, 1.319, 22.915], [4.603, 6.566, 22.922], [4.279, 0.232, 16.617], [9.851, 0.202, 23.214], [4.64, 4.081, 20.634], [6.352, 6.885, 24.74], [9.853, 6.887, 24.74], [4.609, 9.29, 22.729], [4.6, 4.039, 22.732], [2.853, 0.202, 23.214], [1.442, 0.72, 15.846], [2.189, 10.354, 18.268], [1.102, 1.314, 22.93], [4.496, 8.944, 20.672], [4.605, 8.035, 24.313], [9.713, 0.041, 21.108], [2.854, 9.328, 24.682], [8.103, 2.786, 24.31], [0.681, 9.492, 17.211], [7.333, 9.792, 16.849], [8.103, 4.043, 22.728], [6.358, 1.634, 24.738], [8.102, 8.036, 24.315], [9.852, 4.079, 24.685], [6.356, 0.199, 23.213], [4.943, 5.372, 19.029], [7.474, 1.809, 15.646], [-0.002, 5.934, 18.256], [8.068, 9.169, 20.619], [6.254, 2.646, 20.625], [1.103, 2.787, 24.318], [6.191, 6.923, 17.506], [2.854, 5.449, 23.218], [9.848, 9.329, 24.686], [9.844, 3.061, 20.859], [3.748, 6.669, 15.99], [6.277, 1.139, 20.116], [2.866, 7.982, 21.086], [7.916, 0.25, 19.294], [7.653, 7.985, 16.842], [2.961, 2.409, 17.461], [10.091, 6.731, 15.192], [4.28, 8.294, 18.724], [1.141, 1.862, 19.447], [5.599, 3.953, 13.799], [3.96, 6.673, 17.896], [3.5, 6.469, 13.162], [6.591, 2.944, 13.399], [0.669, 4.052, 18.443], [2.307, 6.24, 18.404], [2.826, 7.557, 14.594], [3.498, 1.097, 18.757], [6.986, 7.552, 15.1], [3.156, 0.101, 15.277], [6.268, 10.434, 21.108], [2.161, 8.83, 16.012], [0.999, 7.405, 14.034], [0.177, 3.342, 15.905], [8.041, 8.053, 18.835], [8.237, 2.609, 18.766], [6.326, 7.888, 20.755]]}, "run_times": ["melt and quench of 2 cells with the learned potential PET-MAD, 64 runs (169 atoms): 3,645 to 6,798 s each on 4 vCPUs (AMD EPYC).", "r²SCAN relaxation, 128 runs (169 atoms): 113 to 1,267 s each on 16 vCPUs (AMD EPYC, Intel Xeon).", "HSE06 single point, 4 runs (169 atoms): 490 to 841 s each on 16 vCPUs (AMD EPYC, Intel Xeon)."]}